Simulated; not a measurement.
{"formula": "La3Ru2Sn3", "space_group": "C2/m", "property": "plasma frequency and Fermi velocity", "method": {"name": "r²SCAN", "program": "The DFT code and BoltzTraP2 26.3.1", "known_error": "In our tests on 28 metals, its plasma frequencies missed the measured ones by 13% in the median and were mostly too high, most of all in the magnets Fe and FeSn, at 1.7 and 2.6 times the measured."}, "notes": ["BoltzTraP2 interpolated the bands from 767 irreducible k-points. The sums over the Fermi surface are at 300 K, without spin–orbit coupling. The plasma frequency is Drude's, unscreened. All electrons are taken to have one mean free path λ, which isn't calculated. Correlations that make electrons heavier are left out."], "values": {"plasma_frequency_eV": 2.86, "rms_fermi_velocity_1e5_m_per_s": 3.73, "resistivity_times_mean_free_path_1e-16_ohm_m2": 24.1, "lowest_plasma_frequency_eV": 2.32, "highest_plasma_frequency_eV": 3.17, "resistivity_times_mean_free_path_along_best_axis_1e-16_ohm_m2": 19.9, "resistivity_times_mean_free_path_along_worst_axis_1e-16_ohm_m2": 30.6}, "structure": {"cell": {"a": 16.809, "b": 4.826, "c": 5.199, "beta": 98.56}, "sites": [["La", "2a", 0, 0, 0], ["La", "4i", 0.1684, 0, 0.5737], ["Ru", "4i", 0.2074, 0, 0.0963], ["Sn", "2d", 0, 0.5, 0.5], ["Sn", "4i", 0.3598, 0, 0.9477]], "relaxed_in": "r²SCAN", "starting_structure": "a calculated one from the Alexandria database"}, "ground_state": {"method": "r²SCAN", "program": "dft", "energy_above_hull_meV_per_atom": 21, "magnetic_order": "none"}, "notes_on_the_results": {"notes": ["The plasma frequency is 3.17 eV at 32° from [101], 3.02 at 24° from [10−1] and 2.32 along b, with a root mean square of 2.86. On their own k-mesh, these sums have 0.59 states per eV and atom at the Fermi level.", "The resistivity times λ is 19.9 × 10⁻¹⁶ Ω m² at 24° from the normal to the ab plane, 24.0 at 8° from [10−1] and 30.6 along b, with a harmonic mean of 24.1."]}, "run_times": {"this_property": ["r²SCAN single point with band energies, 5 runs (8 atoms, 240 k-points): from 11 s (bands at 112 k-points) to 29 s (bands at 767 k-points) on 16 vCPUs, summing to 1.8 min.", "BoltzTraP2, band interpolation and Boltzmann transport, 3 runs (8 atoms, 4 bands): from 3 s (295 irreducible k-points) to 4 s (112 irreducible k-points) on 4 vCPUs (Intel Xeon), summing to 10 s.", "Together these used 29 vCPU-minutes."]}}